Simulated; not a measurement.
{"formula": "BiCuGe2O6", "space_group": "C2/c", "property": "refractive index and optical absorption", "method": {"name": "r²SCAN by independent particles, moved to HSE06's gap, without excitons, local fields, phonons or spin–orbit coupling", "program": "dft", "known_error": "In our tests on 54 crystals with direct gaps over 1.2 eV, it missed the refractive index measured below the gap by 3% on average, while Abbe numbers were about a quarter too high, and absorption near the edge was often only half the measured."}, "notes": ["If p, d or f levels of Bi form a band edge, spin–orbit coupling mixes them, which can brighten a weak or forbidden transition, though not one that parity forbids, and can shrink the spread between polarisations.", "The onsets share the error of HSE06's gap. In our tests on 56 compounds of Tl, Pb or Bi, HSE06 without spin–orbit coupling missed the measured gap by 0.5 eV on average, and was usually too wide.", "Coordinates of k are in the reciprocal axes of the conventional cell.", "The remaining notes are on the crystal's structure and ground state.", "r²SCAN binds monovalent Cu in oxides too weakly against divalent Cu and the metal, by about 0.1 eV for each Cu atom in our test against measurement. So it makes Cu₂O unstable against CuO and Cu, though the real one is stable.", "r²SCAN puts Cu's and Ag's filled d levels too high, so such a compound's gap is typically 0.8 to 1.5 eV too narrow, and can close.", "With spin–orbit coupling a gap in r²SCAN is usually too narrow, so it needn't be nearer the real one than the gap without."], "caution": "Some of these results are doubtful; see the notes after them.", "values": {"refractive_index_at_long_wavelengths": 2.03, "electronic_permittivity": 4.11, "refractive_index_at_589_nm": 2.11, "refractive_index_at_589_nm_by_polarisation": {"at 32° from a": 2.03, "along b": 2.13, "at 12° from c": 2.17}, "birefringence_at_long_wavelengths": 0.091, "birefringence_at_589_nm": 0.132, "abbe_number": null, "onset_of_direct_absorption_at_1_per_μm_eV": 2.73, "onset_above_band_gap_eV": 0.06, "onset_of_direct_absorption_at_10_per_μm_eV": 3.78, "direct_absorption_at_589_nm_per_μm": 0, "efficiency_of_an_ideal_solar_cell_0.5_μm_thick_by_direct_absorption_percent": 7.7}, "structure": {"cell": {"a": 10.411, "b": 10.05, "c": 5.644, "beta": 110.71}, "sites": [["Bi", "4e", 0, 0.1213, 0.25], ["Cu", "4e", 0, 0.7239, 0.25], ["Ge", "8f", 0.1924, 0.4272, 0.2037], ["O", "8f", 0.1263, 0.2724, 0.0824], ["O", "8f", 0.1278, 0.0557, 0.6659], ["O", "8f", 0.1343, 0.4517, 0.4614]], "relaxed_in": "r²SCAN", "starting_structure": "a calculated one from the Alexandria database"}, "ground_state": {"method": "r²SCAN", "program": "dft", "energy_above_hull_meV_per_atom": 105, "magnetic_order": "none"}, "notes_on_the_results": {"notes": ["Every transition is moved up by 1.13 eV, which makes the least direct gap 2.72 eV, as in HSE06. The band gap in HSE06 is 2.67 eV, and without phonons nothing is absorbed between the two.", "The transition across r²SCAN's least direct gap, at a point near k = (0.78, 0, −0.05), is weak: its Kane energy 2|p|²/m is 0.22 eV, as a mean over polarisations. That is summed over the 2 transitions within about 0.03 eV of the lowest. The first transition at that point whose mean Kane energy is 1 eV or more lies 2.30 eV higher.", "Some polarisation reaches 1 per μm at 2.72 eV, and at 3.28 eV all of them do, a spread of 0.56 eV. The first polarisation lies at 18° from c and the last at 49° from a, 80° apart.", "Up to 10 eV, the mean ε₂, smoothed by 0.1 eV, has peaks of 1.2 at 4.6 eV, 3.5 at 6.0 eV, 4.5 at 7.3 eV and 3.8 at 8.9 eV.", "The mean index rises by 0.0882 from 656 to 486 nm, for an Abbe number of 12.6, which doesn't count, since the crystal absorbs at or near those wavelengths.", "Sunlight (AM1.5G) offers 4.3 mA/cm² above the band gap of 2.67 eV, of which a film 500 nm thick on a mirror, with no reflection at its front, absorbs 3.5. With only the radiative loss of a perfect absorber with that gap, a film's efficiency would be 7.7%.", "Spin–orbit coupling, which is left out, narrows the least direct gap by 0.37 eV, and may move the onsets by as much. A solar cell's efficiency could be far from this one."]}, "run_times": {"this_property": ["HSE06 single point with band energies (20 atoms, 36 k-points, bands at 7 k-points): 31 s on 16 vCPUs (AMD EPYC).", "r²SCAN single point with independent-particle optics (20 atoms, 60 k-points, 30-point k-mesh for the optics, 158 bands, k·p interpolation between the k-points): 65 s on 4 vCPUs (AMD EPYC).", "r²SCAN single point with independent-particle optics (20 atoms, 60 k-points, 1 k-point for the optics, 29 empty bands): 27 s on 4 vCPUs (AMD EPYC).", "Together these used 14 vCPU-minutes."]}}